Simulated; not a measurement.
{"material": "amorphous Sc₀.₇Hf₀.₃O₁.₆₅ on monolayer WS₂", "family": "amorphous insulators on monolayer channels", "design": {"channel": "WS2", "host": "Sc", "guest": "Hf", "share": 0.3, "nitrogen": 0}, "what": "one periodic stack of amorphous Sc₀.₇Hf₀.₃O₁.₆₅ and monolayer WS₂, with two interfaces", "formula": "Hf13Sc30W12H8O75S24", "method": "A stack is periodic, with one perfect trigonal prismatic sheet of 12 formula units between the two faces of a film of the insulator. The film was melted and quenched alone by the learned potential PET-MAD, with every mass set to 25 u, and four hydrogens on each face, which extra anions balance (two H₂O in an oxide). Restraints kept it within 21 Å, the anions apart, and each hydrogen on an anion near its face. That potential, with D3's dispersion, laid the sheet on the film and set the stack's height. Then r²SCAN+rVV10 relaxed its atoms for up to about eight steps at Γ, and r²SCAN at one other k-point lined up the sheet and the film's middle by the potentials at their atoms. The insulator's edges are medians over 6 cells of the glass alone, which PET-MAD quenched and r²SCAN relaxed. They are from PBE0 with 1/ε∞ of exact exchange, in one snapshot of PET-MAD's zero-point and 300 K vibrations. The sheet is cut from the 2H crystal, as r²SCAN+rVV10 relaxes that. Its edges are the free sheet's in HSE06, each moved as spin–orbit coupling moves r²SCAN's. The code is our DFT code, but for the crystal, the spin–orbit shifts and the glass's ε∞, which are VASP's.", "check_against_measurements": {"summary": "This method failed its check, against 20 barriers for holes by photoemission on MoS₂ and WS₂ of one or more layers. A change of insulator was 1.31 eV off (root mean square), where 0.5 was allowed and predicting no change gives 1.28. The values were 1.0 eV off, and the worst, one each of TiO₂ and ZnO, 2.5 eV. Three changes of channel on silica were 0.95 eV off, against 0.57. Six conduction edges by internal photoemission were from 0.4 eV too low to 1.4 eV too high. These figures are from before hydrogen was tethered to the anions in the melt. The channel's gap, which the barrier for electrons subtracts, is unchecked, as are the density, the permittivity and the bonds.", "properties": {}}, "caveats": ["The barriers rest on the dipoles of the film's faces, which the potential and the assumed amount of hydrogen set, and the standard errors leave that out. The potential feels no long-range field, and nothing keeps a film unpolarised. So a stack's barriers are for the film's middle, between faces whose own can differ by 2 eV. An insulator that is grown on a sheet may meet it quite differently, and its screening of the sheet's gap isn't included.", "A stack has a gap if r²SCAN gives it over 0.3 eV at its one k-point. The others are averaged in, and the mean is unsound if they are the majority.", "By our own rule, a cell is partly crystallised if its cations' strongest Bragg peak is over half a perfect crystal's. Glassy ones have 0.15 to 0.4 of it, and some lie between.", "The hybrid's gaps of these glasses can miss those of real films by about 2 eV either way. Silica's is 9.9 eV against a measured 8.9 (Afanas'ev and Stesmans, 2000).", "The quick quench leaves defects in some films, such as molecules of water, or silicon with under four anions."], "this_stack": {"electron_barrier_ev": 2.122, "hole_barrier_ev": 1.757, "r2scan_gap_at_one_k_point_ev": 2.423}, "mean_of_all_stacks": {"electron_barrier_ev": 2.224, "hole_barrier_ev": 1.654, "percent_with_a_gap": 100.0}, "partly_crystallised": false, "strongest_bragg_peak_of_the_cations": 0.316, "closest_pair_across_without_hydrogen": {"atoms": "S–O", "angstrom": 3.02}, "hydrogens_on_no_anion": 0, "oxygens_with_two_or_more_hydrogens": 2, "quench_ps": 13.8, "structure_from_learned_potential": {"lattice_angstrom": [[10.97, 0.0, 0.0], [-5.485, 9.5, 0.0], [0.0, 0.0, 22.576]], "sites_fractional": [["W", 0.1436, 0.6412, 0.0587], ["S", 0.8101, 0.3067, 0.9887], ["S", 0.8098, 0.307, 0.1272], ["W", 0.3103, 0.9731, 0.0583], ["S", 0.9771, 0.6403, 0.9892], ["S", 0.9756, 0.6393, 0.1276], ["W", 0.1426, 0.1396, 0.0572], ["S", 0.809, 0.8064, 0.9891], ["S", 0.8104, 0.8067, 0.1275], ["W", 0.3101, 0.4731, 0.0585], ["S", 0.9748, 0.139, 0.9891], ["S", 0.9764, 0.1406, 0.1264], ["W", 0.4763, 0.8069, 0.0594], ["S", 0.1446, 0.4751, 0.9903], ["S", 0.1432, 0.4734, 0.1276], ["W", 0.4765, 0.3063, 0.058], ["S", 0.1431, 0.9717, 0.9885], ["S", 0.1428, 0.9739, 0.1266], ["W", 0.6436, 0.64, 0.0587], ["S", 0.3101, 0.3073, 0.9887], ["S", 0.3084, 0.3047, 0.1262], ["W", 0.8087, 0.9723, 0.0589], ["S", 0.4768, 0.6408, 0.9899], ["S", 0.476, 0.6387, 0.1276], ["W", 0.6431, 0.1405, 0.0583], ["S", 0.3111, 0.8069, 0.9897], ["S", 0.3095, 0.8071, 0.1281], ["W", 0.8101, 0.4732, 0.0579], ["S", 0.4764, 0.1399, 0.9891], ["S", 0.4765, 0.1406, 0.1276], ["W", 0.9756, 0.8059, 0.0581], ["S", 0.6433, 0.4739, 0.9889], ["S", 0.6438, 0.4722, 0.1267], ["W", 0.9762, 0.3071, 0.0583], ["S", 0.6425, 0.9723, 0.9898], ["S", 0.6426, 0.9753, 0.128], ["Hf", 0.3273, 0.8162, 0.6837], ["O", 0.0476, 0.3138, 0.4696], ["O", 0.9693, 0.8438, 0.7162], ["Sc", 0.6922, 0.7086, 0.5077], ["Sc", 0.5651, 0.4175, 0.7434], ["O", 0.9531, 0.4959, 0.552], ["Sc", 0.1827, 0.0521, 0.7301], ["Hf", 0.5337, 0.138, 0.6305], ["O", 0.471, 0.4157, 0.237], ["O", 0.0032, 0.2986, 0.3418], ["Sc", 0.2295, 0.0975, 0.5932], ["O", 0.6037, 0.5256, 0.5678], ["Sc", 0.6697, 0.988, 0.7133], ["O", 0.0917, 0.9039, 0.5763], ["O", 0.9025, 0.8924, 0.3205], ["O", 0.0668, 0.3465, 0.8631], ["Sc", 0.2367, 0.168, 0.4163], ["O", 0.3522, 0.2438, 0.7423], ["O", 0.1449, 0.6966, 0.6347], ["O", 0.2737, 0.0877, 0.3419], ["O", 0.1384, 0.8129, 0.2494], ["O", 0.1519, 0.9332, 0.4445], ["O", 0.6903, 0.8339, 0.7533], ["O", 0.1186, 0.6198, 0.3377], ["Sc", 0.9671, 0.6258, 0.2898], ["O", 0.2615, 0.9956, 0.8024], ["O", 0.6075, 0.2925, 0.7945], ["O", 0.552, 0.7391, 0.5698], ["O", 0.7975, 0.864, 0.4362], ["O", 0.8858, 0.6922, 0.4796], ["O", 0.3939, 0.916, 0.4045], ["O", 0.2971, 0.5249, 0.7937], ["O", 0.6488, 0.3423, 0.3672], ["O", 0.5049, 0.9258, 0.5056], ["O", 0.6365, 0.0799, 0.3604], ["Hf", 0.4456, 0.5222, 0.402], ["Sc", 0.6138, 0.9293, 0.4271], ["O", 0.9303, 0.7878, 0.843], ["O", 0.3953, 0.8823, 0.2787], ["Sc", 0.9744, 0.1845, 0.673], ["O", 0.5987, 0.5105, 0.4523], ["O", 0.1507, 0.6714, 0.8727], ["O", 0.6429, 0.8154, 0.2355], ["O", 0.5955, 0.1296, 0.7157], ["Sc", 0.9235, 0.8878, 0.6247], ["O", 0.4218, 0.1743, 0.4449], ["O", 0.1432, 0.7116, 0.754], ["Sc", 0.4847, 0.6698, 0.7563], ["Hf", 0.4939, 0.346, 0.5152], ["O", 0.0025, 0.2769, 0.5844], ["Sc", 0.3224, 0.7508, 0.35], ["Sc", 0.0371, 0.7155, 0.5451], ["O", 0.1322, 0.3897, 0.6858], ["O", 0.5887, 0.5604, 0.3357], ["O", 0.7689, 0.0857, 0.4827], ["O", 0.2974, 0.5856, 0.4055], ["Sc", 0.9752, 0.6609, 0.6921], ["Sc", 0.0788, 0.4864, 0.6214], ["O", 0.0794, 0.1635, 0.7593], ["Sc", 0.7632, 0.467, 0.5983], ["O", 0.2272, 0.7611, 0.5097], ["Sc", 0.3879, 0.7112, 0.514], ["Sc", 0.9724, 0.11, 0.3146], ["Hf", 0.1278, 0.5497, 0.8075], ["O", 0.2701, 0.5335, 0.566], ["O", 0.0281, 0.0748, 0.4001], ["O", 0.9294, 0.4284, 0.7983], ["Sc", 0.2608, 0.3658, 0.7391], ["O", 0.3866, 0.6756, 0.677], ["Sc", 0.0837, 0.449, 0.3986], ["O", 0.8286, 0.904, 0.5477], ["O", 0.5945, 0.5833, 0.7986], ["Sc", 0.7853, 0.3288, 0.7393], ["Sc", 0.3169, 0.2344, 0.2817], ["Hf", 0.337, 0.9644, 0.4822], ["O", 0.3149, 0.0133, 0.6693], ["Hf", 0.7196, 0.7407, 0.2933], ["Sc", 0.8071, 0.2708, 0.3371], ["O", 0.8035, 0.1071, 0.278], ["O", 0.7066, 0.1771, 0.5855], ["O", 0.8829, 0.6532, 0.3641], ["O", 0.0925, 0.0899, 0.6528], ["O", 0.4586, 0.5022, 0.6999], ["O", 0.7987, 0.9899, 0.6475], ["O", 0.4128, 0.1235, 0.5546], ["O", 0.3381, 0.3725, 0.4685], ["Sc", 0.8523, 0.2962, 0.5133], ["Hf", 0.4741, 0.0832, 0.7904], ["O", 0.7856, 0.5648, 0.7365], ["Sc", 0.4736, 0.1282, 0.36], ["O", 0.4511, 0.8815, 0.7585], ["O", 0.5129, 0.9376, 0.636], ["O", 0.8823, 0.3919, 0.4221], ["Hf", 0.643, 0.4236, 0.2872], ["Hf", 0.1792, 0.3308, 0.5341], ["O", 0.9011, 0.4516, 0.667], ["O", 0.1174, 0.1579, 0.2492], ["O", 0.5313, 0.7105, 0.4569], ["Hf", 0.6008, 0.9469, 0.2794], ["O", 0.3159, 0.3419, 0.3543], ["O", 0.7833, 0.6257, 0.2503], ["Sc", 0.7752, 0.4958, 0.432], ["O", 0.5658, 0.8105, 0.3455], ["O", 0.8778, 0.6756, 0.6141], ["O", 0.5519, 0.048, 0.8621], ["O", 0.4998, 0.2184, 0.2757], ["O", 0.6085, 0.34, 0.6562], ["Hf", 0.9584, 0.8423, 0.4061], ["Sc", 0.9317, 0.0548, 0.4813], ["O", 0.8288, 0.4194, 0.2773], ["O", 0.8386, 0.1743, 0.7337], ["Sc", 0.1167, 0.811, 0.8357], ["Sc", 0.4467, 0.554, 0.616], ["O", 0.3438, 0.327, 0.5833], ["Hf", 0.7949, 0.7322, 0.7788], ["Sc", 0.6735, 0.9675, 0.5721], ["O", 0.6915, 0.3651, 0.5126], ["O", 0.1333, 0.1317, 0.5169], ["H", 0.0855, 0.1689, 0.2106], ["H", 0.4656, 0.4982, 0.2274], ["H", 0.2427, 0.8488, 0.2571], ["H", 0.1313, 0.8741, 0.2205], ["H", 0.9677, 0.3157, 0.8676], ["H", 0.6088, 0.1272, 0.8872], ["H", 0.1065, 0.3605, 0.9025], ["H", 0.0187, 0.1577, 0.7913]]}, "structure_after_r2scan": {"lattice_angstrom": [[10.97, 0.0, 0.0], [-5.485, 9.5, 0.0], [0.0, 0.0, 22.576]], "sites_fractional": [["W", 0.1344, 0.636, 0.0524], ["S", 0.8005, 0.3012, 0.9823], ["S", 0.8006, 0.3021, 0.1217], ["W", 0.3014, 0.9685, 0.0527], ["S", 0.9679, 0.6354, 0.9825], ["S", 0.9667, 0.6342, 0.1218], ["W", 0.1337, 0.1348, 0.0516], ["S", 0.7998, 0.8015, 0.9829], ["S", 0.8012, 0.8012, 0.1222], ["W", 0.3008, 0.4683, 0.0524], ["S", 0.9656, 0.1335, 0.983], ["S", 0.9674, 0.1354, 0.1216], ["W", 0.4674, 0.8019, 0.0531], ["S", 0.1346, 0.4694, 0.9834], ["S", 0.1339, 0.4686, 0.122], ["W", 0.4674, 0.3021, 0.0523], ["S", 0.1342, 0.9671, 0.9825], ["S", 0.1335, 0.9685, 0.1214], ["W", 0.6344, 0.635, 0.0527], ["S", 0.3008, 0.3021, 0.9824], ["S", 0.2995, 0.3005, 0.1212], ["W", 0.7996, 0.9673, 0.0531], ["S", 0.4677, 0.6356, 0.9832], ["S", 0.4672, 0.6341, 0.1223], ["W", 0.6336, 0.1353, 0.0523], ["S", 0.3023, 0.8029, 0.9833], ["S", 0.3007, 0.8018, 0.1224], ["W", 0.8009, 0.4684, 0.0517], ["S", 0.4666, 0.1355, 0.9832], ["S", 0.4675, 0.1358, 0.1223], ["W", 0.9664, 0.8008, 0.0521], ["S", 0.6339, 0.4688, 0.9824], ["S", 0.6354, 0.4677, 0.1214], ["W", 0.9671, 0.3018, 0.0524], ["S", 0.6336, 0.9676, 0.9833], ["S", 0.6335, 0.97, 0.1225], ["Hf", 0.3325, 0.8192, 0.6856], ["O", 0.0502, 0.3236, 0.474], ["O", 0.9746, 0.8476, 0.7177], ["Sc", 0.6924, 0.7102, 0.5097], ["Sc", 0.5727, 0.422, 0.7438], ["O", 0.9568, 0.4972, 0.5554], ["Sc", 0.1783, 0.0429, 0.7326], ["Hf", 0.5387, 0.1415, 0.6317], ["O", 0.4703, 0.411, 0.2367], ["O", 0.0053, 0.2999, 0.3447], ["Sc", 0.2331, 0.1023, 0.5949], ["O", 0.6076, 0.5301, 0.5691], ["Sc", 0.672, 0.9904, 0.7177], ["O", 0.096, 0.9079, 0.5785], ["O", 0.9066, 0.8951, 0.3218], ["O", 0.058, 0.3181, 0.8538], ["Sc", 0.2389, 0.1681, 0.418], ["O", 0.3626, 0.236, 0.7504], ["O", 0.1489, 0.6995, 0.6353], ["O", 0.2742, 0.0827, 0.3434], ["O", 0.1393, 0.8111, 0.248], ["O", 0.1545, 0.9354, 0.4466], ["O", 0.693, 0.8351, 0.7565], ["O", 0.1131, 0.6252, 0.3424], ["Sc", 0.9652, 0.6286, 0.2912], ["O", 0.2533, 0.9844, 0.803], ["O", 0.6182, 0.3018, 0.7947], ["O", 0.5599, 0.7449, 0.5736], ["O", 0.7968, 0.8645, 0.4383], ["O", 0.8893, 0.6955, 0.4816], ["O", 0.3982, 0.9178, 0.407], ["O", 0.3081, 0.5207, 0.7988], ["O", 0.6494, 0.3452, 0.369], ["O", 0.5104, 0.9325, 0.5088], ["O", 0.6393, 0.082, 0.3628], ["Hf", 0.4462, 0.5212, 0.4024], ["Sc", 0.6166, 0.931, 0.4295], ["O", 0.9355, 0.7786, 0.8441], ["O", 0.3981, 0.8803, 0.2803], ["Sc", 0.9792, 0.1873, 0.6792], ["O", 0.6014, 0.515, 0.4539], ["O", 0.1613, 0.6576, 0.8691], ["O", 0.6494, 0.8215, 0.236], ["O", 0.6023, 0.1371, 0.716], ["Sc", 0.9278, 0.8926, 0.6264], ["O", 0.4247, 0.1774, 0.4468], ["O", 0.1454, 0.706, 0.7536], ["Sc", 0.4886, 0.6683, 0.7594], ["Hf", 0.4962, 0.3491, 0.5166], ["O", 0.016, 0.2836, 0.5922], ["Sc", 0.3176, 0.7522, 0.3513], ["Sc", 0.0417, 0.7178, 0.5477], ["O", 0.1289, 0.398, 0.7001], ["O", 0.5875, 0.561, 0.3356], ["O", 0.7737, 0.0895, 0.4853], ["O", 0.2997, 0.5821, 0.3971], ["Sc", 0.9796, 0.6647, 0.693], ["Sc", 0.0829, 0.4875, 0.6264], ["O", 0.0822, 0.1577, 0.7617], ["Sc", 0.7667, 0.4707, 0.6001], ["O", 0.232, 0.7645, 0.512], ["Sc", 0.3954, 0.7203, 0.5215], ["Sc", 0.9745, 0.1115, 0.3161], ["Hf", 0.1321, 0.5395, 0.8023], ["O", 0.2758, 0.5369, 0.5707], ["O", 0.0298, 0.0764, 0.4024], ["O", 0.9296, 0.4265, 0.804], ["Sc", 0.2666, 0.3604, 0.7453], ["O", 0.3929, 0.6785, 0.68], ["Sc", 0.085, 0.4521, 0.4004], ["O", 0.8325, 0.9075, 0.55], ["O", 0.6003, 0.5846, 0.7996], ["Sc", 0.7907, 0.3312, 0.7429], ["Sc", 0.319, 0.2296, 0.2829], ["Hf", 0.3411, 0.9674, 0.4843], ["O", 0.3205, 0.0163, 0.6728], ["Hf", 0.7214, 0.7445, 0.2951], ["Sc", 0.8092, 0.2731, 0.3389], ["O", 0.8069, 0.1109, 0.28], ["O", 0.7134, 0.1835, 0.5875], ["O", 0.879, 0.6557, 0.3655], ["O", 0.0982, 0.0946, 0.6557], ["O", 0.453, 0.4946, 0.7026], ["O", 0.8038, 0.995, 0.6511], ["O", 0.416, 0.1272, 0.5565], ["O", 0.3393, 0.3746, 0.4699], ["Sc", 0.8528, 0.3014, 0.5136], ["Hf", 0.4677, 0.097, 0.7861], ["O", 0.7904, 0.5694, 0.7366], ["Sc", 0.4771, 0.1301, 0.3623], ["O", 0.4532, 0.8908, 0.7592], ["O", 0.5167, 0.9405, 0.6369], ["O", 0.882, 0.3937, 0.4236], ["Hf", 0.6432, 0.4253, 0.2889], ["Hf", 0.1825, 0.3353, 0.5367], ["O", 0.9041, 0.4552, 0.6699], ["O", 0.1194, 0.1563, 0.2499], ["O", 0.5242, 0.7091, 0.4599], ["Hf", 0.6049, 0.9486, 0.2823], ["O", 0.3214, 0.3375, 0.3556], ["O", 0.7836, 0.6277, 0.2516], ["Sc", 0.7769, 0.5, 0.4332], ["O", 0.5814, 0.8169, 0.3475], ["O", 0.8815, 0.6804, 0.6156], ["O", 0.5414, 0.0637, 0.8602], ["O", 0.5033, 0.2175, 0.2779], ["O", 0.6078, 0.3435, 0.6558], ["Hf", 0.9599, 0.8445, 0.4084], ["Sc", 0.9343, 0.0559, 0.4834], ["O", 0.8302, 0.4222, 0.2797], ["O", 0.8411, 0.1738, 0.7392], ["Sc", 0.1213, 0.7987, 0.8366], ["Sc", 0.4517, 0.5551, 0.6188], ["O", 0.3481, 0.3311, 0.585], ["Hf", 0.8005, 0.7342, 0.7807], ["Sc", 0.6811, 0.9742, 0.5755], ["O", 0.6954, 0.3705, 0.514], ["O", 0.135, 0.1355, 0.5193], ["H", 0.0906, 0.1704, 0.2112], ["H", 0.4622, 0.4933, 0.2297], ["H", 0.243, 0.8482, 0.2564], ["H", 0.1303, 0.8835, 0.2275], ["H", 0.965, 0.3103, 0.8495], ["H", 0.6106, 0.1483, 0.8797], ["H", 0.0823, 0.3328, 0.8954], ["H", 0.0332, 0.1601, 0.797]]}, "definitions": "The barrier for holes is the channel's valence edge less the insulator's, and that for electrons is the insulator's conduction edge less the channel's. By our own rule, the glass's valence edge passes over one filled level for every 20 anions, which in oxides usually puts it 0.2 to 0.7 eV under the highest, and with nitrogen can put it further. Its conduction edge passes over up to as many empty levels that are spread over fewer than ten atoms.", "run_times": ["r²SCAN and HSE06 on the channel in our DFT code, 2 runs (3 to 12 atoms): 22 to 28 s each on 16 vCPUs (AMD EPYC, Intel Xeon).", "melt, quench and vibrations of the glass with PET-MAD, 6 runs (106 atoms): 2,144 to 2,496 s each on 4 vCPUs (AMD EPYC).", "r²SCAN relaxation of the glass in our DFT code, 6 runs (106 atoms): 123 to 432 s each on 16 vCPUs (AMD EPYC).", "levels of the glass in our DFT code, once with HSE06 and twice with dielectric-dependent PBE0, 6 runs (106 atoms): 331 to 593 s each on 16 vCPUs (AMD EPYC).", "melt and quench of the film with PET-MAD, 16 runs (126 atoms): 1,085 to 2,797 s each on 4 vCPUs (AMD EPYC, Intel Xeon).", "relaxation of the sheet on the film with PET-MAD and D3, 16 runs (162 atoms): 327 to 798 s each on 4 vCPUs (AMD EPYC, Intel Xeon).", "r²SCAN+rVV10 relaxation of the stack in our DFT code, 16 runs (162 atoms): 75 to 151 s each on 16 vCPUs (AMD EPYC, Intel Xeon)."]}